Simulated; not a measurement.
{"formula": "ErAu2", "space_group": "I4/mmm", "property": "relaxed structure and ground state", "method": {"name": "LDA", "program": "our DFT code", "in_general": "The crystal is relaxed with density functional theory in our DFT code, a plane-wave PAW code, using LDA, the local density approximation, with spin. DFT starts from a learned potential's guess (PET-MAD or PET-OMat) where that lies near the starting structure, and from the starting structure too where the guess goes far. A few collinear magnetic orders are tried wherever a moment survives, and the relaxation keeps the starting symmetry unless such an order lowers it. All this is at 0 K, for perfectly ordered crystals, without zero-point energy, spin–orbit coupling, a Hubbard U or long-range dispersion forces.", "caveats": ["Holding 4f in the core can leave false steps in formation energy against La and Lu, which keep it in the valence. We haven't measured them in LDA. A frozen 4f shell overstates the lanthanides' contraction. In our r²SCAN tests against measured cells, insulators' volumes were typically 2% too large with Pr or Nd and 1 to 2% too small with Dy to Tm, against 0.5% too large with Y, La or Lu.", "Its PAW files were made for PBE, and in tests two programs' LDA formation energies typically differed by 0.01 eV per atom, and by 0.02 in oxides.", "Our PAW files hold the 4f electrons of Er in the core, as those of a trivalent ion, so its 4f moments and levels are left out unless a method treats that shell by name."]}, "notes": ["Er is calculated as trivalent, with its 4f electrons held in the core, so their moment and levels are left out. Its PAW file is pslibrary's, regenerated by Quantum ESPRESSO 7.5's atomic code with an added f projector that was set by agreement with VASP.", "Holding 4f in the core can leave false steps in formation energy against La and Lu, which keep it in the valence. We haven't measured them in LDA. A frozen 4f shell overstates the lanthanides' contraction. In our r²SCAN tests against measured cells, insulators' volumes were typically 2% too large with Pr or Nd and 1 to 2% too small with Dy to Tm, against 0.5% too large with Y, La or Lu."], "structure": {"cell": {"a": 3.611, "c": 8.775}, "sites": [["Er", "2a", 0, 0, 0], ["Au", "4e", 0, 0, 0.3344]], "relaxed_in": "LDA", "starting_structure": "a measured one from the Crystallography Open Database", "before_relaxation": {"space_group": "I4/mmm", "cell": {"a": 3.662, "c": 8.92}, "sites": [["Er", "2a", 0, 0, 0], ["Au", "4e", 0, 0, 0.333]]}}, "values": {"volume_Å3_per_atom": 19.07, "density_g_per_cm3": 16.29, "formation_energy_eV_per_atom": -0.936, "band_gap_eV": 0.0, "magnetic_order_without_4f_moments": "none"}, "measured": ["Measured at an unlisted temperature: a = 3.662 Å and c = 8.920 Å (Atoji, The Journal of Chemical Physics, 1972; COD 1510393). The relaxed volume is 4.3% smaller. In the measured cell, the relaxed fractional coordinates put every atom within 0.02 Å of its measured place."], "notes_on_the_results": {"notes": ["Relaxed ErAu₂: space group I4/mmm, 3 atoms in the primitive cell, 19.07 Å³ per atom, 16.29 g/cm³", "Neighbours: Er has 10 Au (2 at 2.93 and 8 at 2.94 Å) and 4 Er at 3.61 Å. Au has 5 Au (1 at 2.91 and 4 at 2.95 Å) and 5 Er (1 at 2.93 and 4 at 2.94 Å).", "Formation energy: −0.936 eV per atom, from hcp Er (space group P6_3/mmc) and fcc Au (space group Fm-3m).", "Magnetism: no moments. No lower state came from starting with parallel spins. Er's 4f moment is left out, since its 4f electrons are held in the core.", "Band gap (LDA): none, so it is a metal. The density of states at the Fermi level, averaged over about 0.1 eV, is 0.33 per eV per atom."]}, "run_times": {"this_calculation": ["Our DFT code, LDA single point, 4 runs (3 atoms): from 3 s (147 k-points, spin-polarised) to 6 s (576 k-points, spin-polarised, light settings) on 4 vCPUs (Intel Xeon), summing to 16 s.", "Our DFT code, LDA relaxation, 2 runs (3 atoms): 13 s (600 k-points, 6 steps) and 39 s (3,888 k-points, 5 steps) on 4 vCPUs (Intel Xeon).", "Our DFT code, LDA single point with band energies (3 atoms, 864 k-points, bands at 336 k-points): 9 s on 4 vCPUs (Intel Xeon).", "Together these used 5.1 vCPU-minutes."]}}